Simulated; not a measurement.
{"material": "amorphous SiO₂/largely crystalline HfO₂ with an oxide layer of 75% Tc and 25% Te", "family": "dipole layers between amorphous silica and largely crystalline hafnia", "design": {"dopant": "Te", "codopant": "Tc", "share": 75}, "added_cations_1e14_per_cm2": {"Tc": 5.44, "Te": 1.81}, "method": "Learned potentials made this structure. NEP89 quenched the two films, and PET-MAD relaxed them, and then, with every mass set to 25 u, melted the middle of the stack at 5000 K, held it at 3200 K for 4.5 ps, cooled it to 1400 K in 9 ps and then to 100 K, and relaxed it. r²SCAN at 500 eV (PAW, Γ point, dipole correction) then relaxed it for up to 12 steps, towards 0.12 eV/Å. Atoms tagged 0 stayed where the potentials put them, and those tagged 2 moved as one body. The undoped stacks' and crystalline oxides' values were calculated beforehand in the DFT code, with the same PAW files. A threshold shift is the vacuum step of a blank, which is the same stack with a layer of HfO₂, less this stack's. In trials with Tc alone, no chain of bonds joined the silica to the hafnia in 8 of 11 cells. The shift of such a cell is that of two separate faces with the oxide between them, and not of a bonded gate stack.", "check_against_measurements": "This method missed its check: for six elements, differences between mean shifts were 0.32 V off, where 0.25 was allowed and predicting no change gives 0.44. That supports a large change's direction, and not its size. The other quantities are unchecked. No measured shift was compared for Tc. No measured shift was compared for Te.", "limits": "There is no silicon channel, gate metal or fixed charge, and the layer was put at the interface by hand. The potentials have no explicit long-range electrostatics. PET-MAD's energies favour large dipoles more than r²SCAN's do, so it probably exaggerates differences between layers. The slab's free faces can set its gap. The melt's height is fixed by an assumed volume for each oxide, which the added thickness mostly repeats.", "note": "This is one small glass. Its step scatters from glass to glass by 0.6 to 1.2 V, depending on the layer, so only the mean of many is a prediction. A state's shares are as the DFT code divides it among the atoms, and another division would give other shares.", "zero_of_the_shifts": "The blank only adds HfO₂ to HfO₂, which should shift nothing, yet its vacuum step lies 0.26 ± 0.05 V from that of the stack with no layer, for an unknown cause. So the zero of these shifts is unsure by about that much, and those from the blank were mostly more negative than the measured ones.", "r2SCAN": {"vacuum_step_hafnia_less_silica_eV": -1.248, "slab_gap_eV": 1.249, "highest_filled_state_shares": {"O": 0.94, "Si": 0.0, "Hf": 0.05, "Tc": 0.0, "Te": 0.0}, "lowest_empty_state_shares": {"O": 0.52, "Si": 0.0, "Hf": 0.03, "Tc": 0.44, "Te": 0.01}, "threshold_shift_V": -0.448, "largest_force_left_eV_per_angstrom": 0.117, "dopants": {"Tc": {"effective_coordination_number": 4.12, "oxygen_bond_angstrom": 1.742, "share_of_its_oxygens_on_Si": 0.11, "share_of_its_oxygens_on_Hf": 0.37}, "Te": {"effective_coordination_number": 3.45, "oxygen_bond_angstrom": 1.958, "share_of_its_oxygens_on_Si": 0.5, "share_of_its_oxygens_on_Hf": 0.38}}, "Si_O_Si_bridges": 44, "oxygens_on_one_Si": 8, "O_O_bonds": 0}, "structure_from_the_learned_potentials": {"cell_angstrom": [10.5, 10.5, 32.0], "elements": "O O O O O Si Si O O O O O O O Si O O Si O O O Si Si Si Si O O Si O O O Si O Si O O O O O O O Si O O O Si O Si O O Si Si O O Si O Si O O Si Si O O O Si O Si O O Si O Si O O O O Hf Hf O Hf Hf O O O O O O O O Hf O O Hf Hf O Hf O Hf Hf O O O Hf O Hf Hf O Hf O Hf O O O O Hf O Hf Hf O Hf O Hf O Hf O O O O O O O O O O O O O O O Hf Hf Hf O O O O O O Tc O O O O Tc Tc O O O O O Te O O O O O O O O O O Tc O O Te Tc Tc", "tags": "000100001100000111100001011101001111100100100110101111101101001110011110211212212211111222212122211111211222112122121222111211122212112221212112111111111111111111111111111111111", "positions_angstrom": [[8.595, 2.858, 5.357], [7.49, 2.323, 7.667], [4.572, 2.184, 7.951], [4.119, 6.681, 12.338], [8.938, 7.068, 8.608], [7.246, 3.088, 6.258], [4.482, 1.883, 6.362], [7.182, 4.684, 6.54], [7.908, 2.941, 11.888], [4.947, 0.128, 9.461], [0.291, 10.341, 8.021], [3.583, 8.041, 5.905], [9.866, 8.601, 6.315], [5.073, 6.066, 6.469], [10.054, 2.414, 5.959], [10.03, 4.321, 11.642], [1.765, 5.527, 12.207], [4.951, 1.74, 9.425], [9.589, 10.218, 17.703], [5.875, 2.416, 5.678], [7.478, 7.368, 6.507], [3.532, 6.531, 6.509], [8.811, 2.454, 8.589], [4.411, 8.244, 12.005], [6.568, 6.095, 7.044], [8.753, 3.771, 9.462], [2.569, 10.438, 10.482], [4.064, 2.505, 12.071], [2.935, 6.519, 8.03], [3.399, 5.143, 10.172], [10.207, 0.818, 5.621], [3.209, 9.513, 6.492], [3.881, 4.04, 12.52], [0.708, 3.118, 16.276], [9.964, 6.83, 11.598], [0.905, 10.495, 12.592], [9.023, 1.162, 9.508], [2.65, 5.409, 5.695], [6.499, 6.269, 8.664], [6.392, 2.175, 10.01], [4.184, 0.282, 6.117], [2.167, 3.931, 6.236], [0.923, 5.599, 9.7], [8.343, 9.506, 8.134], [10.048, 2.59, 7.569], [7.688, 6.762, 9.682], [3.889, 2.4, 10.456], [9.527, 10.202, 9.031], [7.784, 5.59, 10.835], [0.786, 3.398, 5.533], [3.329, 5.38, 11.79], [2.459, 0.024, 12.109], [9.913, 9.43, 10.391], [4.206, 8.355, 10.388], [0.461, 5.597, 11.261], [2.064, 4.099, 7.871], [3.67, 9.641, 9.576], [3.422, 9.348, 12.713], [1.741, 9.798, 5.897], [8.546, 4.159, 11.003], [8.673, 8.107, 7.339], [3.147, 9.31, 8.095], [1.485, 8.206, 11.291], [5.906, 8.643, 12.483], [7.292, 9.094, 11.756], [3.262, 2.797, 5.832], [2.335, 5.307, 8.941], [7.323, 8.159, 10.417], [7.278, 0.225, 11.574], [6.827, 1.767, 11.525], [9.777, 0.4, 14.843], [0.245, 10.005, 6.431], [3.902, 2.653, 26.576], [0.364, 9.678, 22.902], [2.384, 1.316, 21.606], [1.461, 2.652, 26.637], [7.523, 0.866, 22.838], [2.61, 4.402, 26.211], [9.11, 7.902, 24.623], [0.433, 1.11, 22.154], [0.022, 6.151, 25.113], [9.151, 9.657, 26.573], [4.614, 2.884, 15.684], [1.132, 7.023, 19.96], [4.97, 2.531, 23.038], [6.855, 1.294, 15.822], [0.59, 2.39, 20.392], [9.15, 2.656, 26.575], [6.709, 2.654, 26.63], [2.609, 0.902, 26.21], [6.39, 0.904, 24.812], [5.886, 4.329, 20.831], [7.856, 4.404, 26.204], [6.468, 2.591, 20.153], [1.46, 9.65, 26.636], [0.023, 2.654, 25.107], [9.113, 0.91, 24.619], [4.49, 4.508, 22.183], [4.271, 0.77, 22.176], [4.267, 2.397, 20.574], [5.185, 5.318, 18.139], [1.619, 4.426, 16.569], [2.609, 7.901, 26.213], [1.852, 4.546, 19.468], [9.078, 10.319, 19.783], [5.272, 6.154, 25.103], [6.386, 4.404, 24.813], [7.857, 7.903, 26.205], [9.98, 4.606, 20.859], [1.407, 5.657, 21.445], [3.862, 0.904, 24.625], [5.71, 2.218, 18.277], [6.71, 6.154, 26.628], [3.903, 9.656, 26.582], [8.686, 7.774, 22.553], [3.861, 7.908, 24.626], [1.14, 8.724, 21.159], [7.859, 0.904, 26.202], [1.138, 0.903, 24.821], [0.025, 9.652, 25.106], [1.94, 7.352, 22.491], [8.869, 4.47, 22.525], [6.192, 0.856, 21.31], [5.272, 2.654, 25.104], [5.133, 6.188, 23.078], [7.748, 6.096, 22.351], [10.394, 2.773, 23.049], [1.136, 4.404, 24.825], [1.462, 6.151, 26.643], [3.905, 6.154, 26.579], [7.694, 2.869, 22.177], [6.71, 9.655, 26.631], [4.409, 0.306, 16.601], [7.66, 9.418, 22.927], [9.107, 4.41, 24.62], [3.858, 4.408, 24.623], [9.151, 6.153, 26.584], [4.54, 10.289, 19.46], [1.138, 7.898, 24.824], [3.934, 7.77, 22.407], [5.271, 9.655, 25.107], [9.659, 3.431, 19.188], [4.989, 9.626, 23.056], [6.388, 7.905, 24.814], [5.372, 8.059, 20.759], [2.463, 3.887, 21.77], [7.217, 9.647, 19.087], [1.209, 9.245, 16.306], [6.844, 5.576, 18.178], [2.644, 2.239, 18.602], [5.024, 8.156, 17.951], [7.218, 6.965, 19.082], [3.029, 9.392, 21.434], [0.021, 8.574, 12.079], [2.438, 2.675, 20.194], [0.048, 2.568, 17.616], [0.41, 8.307, 13.7], [7.345, 5.821, 16.599], [9.388, 8.499, 20.824], [2.925, 1.504, 12.674], [1.337, 5.758, 18.049], [3.498, 6.033, 21.236], [8.396, 1.814, 19.479], [1.539, 1.93, 15.361], [5.531, 1.955, 12.491], [9.214, 8.242, 15.879], [9.059, 0.689, 21.608], [10.311, 6.12, 22.933], [10.047, 3.281, 15.074], [10.047, 5.277, 18.149], [7.682, 4.104, 18.882], [5.389, 1.68, 16.577], [8.648, 8.85, 12.598], [0.551, 10.379, 20.166], [0.24, 1.835, 13.935], [5.586, 8.976, 19.299], [10.093, 9.629, 16.149]]}, "structure_after_r2SCAN": {"cell_angstrom": [10.5, 10.5, 32.0], "elements": "O O O O O Si Si O O O O O O O Si O O Si O O O Si Si Si Si O O Si O O O Si O Si O O O O O O O Si O O O Si O Si O O Si Si O O Si O Si O O Si Si O O O Si O Si O O Si O Si O O O O Hf Hf O Hf Hf O O O O O O O O Hf O O Hf Hf O Hf O Hf Hf O O O Hf O Hf Hf O Hf O Hf O O O O Hf O Hf Hf O Hf O Hf O Hf O O O O O O O O O O O O O O O Hf Hf Hf O O O O O O Tc O O O O Tc Tc O O O O O Te O O O O O O O O O O Tc O O Te Tc Tc", "tags": "000100001100000111100001011101001111100100100110101111101101001110011110211212212211111222212122211111211222112122121222111211122212112221212112111111111111111111111111111111111", "positions_angstrom": [[8.595, 2.858, 5.357], [7.49, 2.323, 7.667], [4.572, 2.184, 7.951], [4.104, 6.671, 12.346], [8.938, 7.068, 8.608], [7.246, 3.088, 6.258], [4.482, 1.883, 6.362], [7.182, 4.684, 6.54], [7.902, 2.916, 11.873], [4.932, 0.125, 9.484], [0.291, 10.341, 8.021], [3.583, 8.041, 5.905], [9.866, 8.601, 6.315], [5.073, 6.066, 6.469], [10.054, 2.414, 5.959], [10.02, 4.293, 11.617], [1.745, 5.514, 12.198], [4.934, 1.736, 9.426], [8.622, 10.165, 17.162], [5.875, 2.416, 5.678], [7.478, 7.368, 6.507], [3.532, 6.531, 6.509], [8.811, 2.454, 8.589], [4.39, 8.232, 12.008], [6.568, 6.095, 7.044], [8.732, 3.774, 9.457], [2.546, 10.408, 10.486], [4.039, 2.492, 12.074], [2.935, 6.519, 8.03], [3.389, 5.144, 10.176], [10.207, 0.818, 5.621], [3.209, 9.513, 6.492], [3.868, 4.03, 12.51], [0.047, 3.07, 15.803], [9.945, 6.799, 11.558], [0.873, 10.454, 12.551], [9.037, 1.167, 9.518], [2.65, 5.409, 5.695], [6.499, 6.269, 8.664], [6.381, 2.166, 10.003], [4.184, 0.282, 6.117], [2.167, 3.931, 6.236], [0.914, 5.59, 9.685], [8.343, 9.506, 8.134], [10.048, 2.59, 7.569], [7.684, 6.759, 9.674], [3.877, 2.398, 10.454], [9.527, 10.202, 9.031], [7.773, 5.588, 10.834], [0.786, 3.398, 5.533], [3.317, 5.37, 11.794], [2.446, 0.009, 12.115], [9.887, 9.41, 10.382], [4.189, 8.342, 10.392], [0.456, 5.566, 11.239], [2.064, 4.099, 7.871], [3.658, 9.631, 9.579], [3.39, 9.323, 12.717], [1.741, 9.798, 5.897], [8.523, 4.155, 10.995], [8.673, 8.107, 7.339], [3.147, 9.31, 8.095], [1.466, 8.174, 11.248], [5.887, 8.653, 12.472], [7.272, 9.08, 11.734], [3.262, 2.797, 5.832], [2.335, 5.307, 8.941], [7.297, 8.153, 10.397], [7.291, 0.216, 11.575], [6.805, 1.751, 11.514], [9.26, 0.365, 14.402], [0.245, 10.005, 6.431], [2.917, 2.56, 26.014], [-0.585, 9.613, 22.334], [1.476, 1.282, 20.997], [0.476, 2.559, 26.075], [6.588, 0.731, 22.303], [1.625, 4.309, 25.649], [8.125, 7.808, 24.061], [-0.493, 1.03, 21.572], [-0.964, 6.058, 24.551], [8.166, 9.564, 26.011], [4.262, 2.752, 15.156], [0.21, 6.931, 19.374], [3.999, 2.442, 22.465], [6.574, 1.329, 15.664], [-0.309, 2.33, 19.811], [8.165, 2.563, 26.013], [5.724, 2.561, 26.068], [1.624, 0.808, 25.648], [5.405, 0.811, 24.25], [4.869, 4.258, 20.283], [6.871, 4.31, 25.642], [5.658, 2.57, 19.706], [0.475, 9.557, 26.074], [-0.962, 2.56, 24.545], [8.128, 0.817, 24.057], [3.471, 4.419, 21.671], [3.325, 0.645, 21.624], [3.264, 2.552, 19.985], [4.312, 5.232, 17.489], [0.921, 4.381, 16.148], [1.624, 7.807, 25.651], [1.029, 4.488, 18.95], [8.12, 10.243, 19.246], [4.286, 6.061, 24.541], [5.401, 4.311, 24.251], [6.872, 7.81, 25.643], [9.086, 4.515, 20.289], [0.456, 5.566, 20.914], [2.877, 0.811, 24.063], [4.908, 2.084, 17.851], [5.725, 6.061, 26.066], [2.918, 9.563, 26.02], [7.731, 7.648, 21.988], [2.876, 7.815, 24.064], [0.183, 8.646, 20.594], [6.874, 0.811, 25.64], [0.153, 0.81, 24.259], [-0.96, 9.558, 24.544], [0.95, 7.282, 21.929], [7.95, 4.373, 21.956], [5.224, 0.814, 20.78], [4.287, 2.56, 24.542], [4.161, 6.107, 22.518], [6.802, 5.979, 21.751], [9.404, 2.666, 22.479], [0.151, 4.311, 24.263], [0.477, 6.058, 26.081], [2.92, 6.061, 26.017], [6.772, 2.792, 21.535], [5.725, 9.561, 26.069], [4.114, 0.111, 15.968], [6.696, 9.31, 22.337], [8.122, 4.316, 24.058], [2.873, 4.314, 24.061], [8.166, 6.06, 26.022], [3.514, 10.276, 19.005], [0.153, 7.805, 24.262], [2.958, 7.677, 21.855], [4.286, 9.561, 24.545], [8.777, 3.369, 18.593], [4.036, 9.533, 22.492], [5.402, 7.812, 24.252], [4.391, 8.003, 20.195], [1.454, 3.835, 21.325], [6.212, 9.621, 18.604], [0.545, 9.411, 16.214], [5.967, 5.496, 17.575], [1.676, 2.127, 18.028], [3.999, 8.145, 17.424], [6.287, 6.958, 18.372], [2.053, 9.336, 20.918], [0.0, 8.523, 12.029], [1.517, 2.656, 19.601], [-0.773, 2.521, 17.054], [0.375, 8.283, 13.655], [6.573, 5.579, 16.016], [8.465, 8.412, 20.278], [2.904, 1.484, 12.653], [0.506, 5.75, 17.535], [2.535, 5.972, 20.684], [7.542, 1.76, 18.91], [0.983, 1.889, 14.99], [5.511, 1.931, 12.475], [8.795, 8.148, 15.388], [8.113, 0.612, 21.061], [9.341, 6.033, 22.37], [9.519, 3.219, 14.496], [9.243, 5.212, 17.592], [6.803, 4.108, 18.451], [4.96, 1.564, 16.131], [8.634, 8.799, 12.563], [-0.402, 10.323, 19.614], [-0.187, 1.756, 13.482], [4.566, 8.97, 18.765], [9.463, 9.63, 15.75]]}, "run_times": ["melt and quench of 2 cells with the learned potential PET-MAD, 64 runs (177 atoms): 2,347 to 5,969 s each on 4 vCPUs (AMD EPYC, Intel Xeon).", "r²SCAN relaxation, 125 runs (177 atoms): 145 to 1,381 s each on 16 vCPUs (AMD EPYC, Intel Xeon).", "HSE06 single point, 3 runs (177 atoms): 746 to 1,164 s each on 16 vCPUs (AMD EPYC)."]}